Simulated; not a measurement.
{"material": "amorphous Ga₀.₉Zr₀.₁O₁.₅₅ on GaSb", "family": "amorphous insulators on silicon, germanium and other cubic channels", "design": {"channel": "GaSb", "host": "Ga", "guest": "Zr", "share": 0.1, "nitrogen": 0}, "what": "one periodic stack of amorphous Ga₀.₉Zr₀.₁O₁.₅₅ and GaSb(001), with two interfaces", "formula": "Ga112Zr7O122Sb40", "method": "A stack is periodic, with two abrupt interfaces on GaSb(001), and has no native oxide, interlayer, hydrogen or fixed charge. Both of the channel's faces end in Ga. The insulator has just enough extra anions to take the electrons of the faces' cut bonds. The insulator was melted and quenched between the faces by the learned potential PET-MAD, with every mass set to 25 u, under restraints that keep the channel whole, its back bonds free of anions, the anions apart and the film unpolarised. Then r²SCAN relaxed it for up to about eight steps at one k-point, with the channel's inner planes held, and lined up the two sides by the potentials at their atoms. The insulator's edges are medians over 6 cells of the glass alone, which PET-MAD quenched and r²SCAN relaxed. They are from PBE0 with 1/ε∞ of exact exchange, in one snapshot of PET-MAD's zero-point and 300 K vibrations. The channel's edges are HSE06's at r²SCAN's lattice, with the valence edge raised as spin–orbit coupling raises r²SCAN's. The code is our DFT code, but for the channel's lattice and spin–orbit shift and the glass's ε∞, which are VASP's.", "check_against_measurements": {"summary": "This method failed its check, against internal photoemission from one group on 12 channels and photoemission from seven groups on silicon. Between channels, a change in the insulator's conduction edge over the channel's valence edge was 0.68 eV off (root mean square), where 0.5 was allowed and predicting no change gives 0.70. A change of insulator was 0.69 eV off for electrons, against 0.64, and 0.87 for holes, against 0.92. Without silica, both were about twice as far off as predicting no change. Against internal photoemission, the conduction edges of insulators other than silica lay 0.5 eV too low on silicon, on average, and 0.5 eV too high on germanium. Barriers for holes were 0.7 eV too high on average, and Al₂O₃'s and HfO₂'s on silicon 0.9 to 2.3 eV too high. Nine of the alloy channels weren't compared, SiGe among them. The channel's gap, which the barrier for electrons subtracts, is unchecked, as are the density, the permittivity and the bonds.", "properties": {}}, "caveats": ["The potential feels no long-range field, and it sets where the ions near the interface end up, and so the interface's dipole. Melting eight pairs again in r²SCAN moved their mean barriers by up to 0.7 eV, and the standard errors leave that out.", "A stack has a gap if r²SCAN gives it over 0.3 eV at its one k-point. The others are averaged in, and the mean is unsound if they are the majority.", "By our own rule, a cell is partly crystallised if its cations' strongest Bragg peak is over half a perfect crystal's. Glassy ones have 0.15 to 0.4 of it, and some lie between.", "The hybrid's gaps of these glasses can miss those of real films by about 2 eV either way. Silica's is 9.9 eV against a measured 8.9 (Afanas'ev and Stesmans, 2000)."], "this_stack": {"electron_barrier_ev": 0.592, "hole_barrier_ev": 3.817, "r2scan_gap_at_one_k_point_ev": 1.048}, "mean_of_all_stacks": {"electron_barrier_ev": 0.39, "hole_barrier_ev": 4.018, "percent_with_a_gap": 100.0}, "partly_crystallised": false, "strongest_bragg_peak_of_the_cations": 0.157, "mean_atom_of_the_channel_faces": {"bonds_to_insulator_anions": 2.125, "bonds_to_insulator_cations": 0.125, "bonds_along_the_face": 0.0, "share_with_under_four_bonds": 0.0}, "largest_force_left_ev_angstrom": 0.031, "quench_ps": 14.4, "structure_from_learned_potential": {"lattice_angstrom": [[12.272, 0.0, 0.0], [0.0, 12.272, 0.0], [0.0, 0.0, 34.426]], "sites_fractional": [["Ga", 0.0281, 0.0382, 0.4424], ["Ga", 0.2505, 0.2099, 0.4425], ["Ga", 0.9978, 0.4329, 0.4616], ["Ga", 0.2775, 0.7835, 0.4468], ["Ga", 0.4865, 0.9655, 0.4502], ["Ga", 0.7639, 0.2723, 0.445], ["Ga", 0.5129, 0.531, 0.4457], ["Ga", 0.7373, 0.7135, 0.4449], ["Sb", 0.1348, 0.3707, 0.4047], ["Sb", 0.389, 0.1066, 0.4], ["Sb", 0.1302, 0.8839, 0.4015], ["Sb", 0.3761, 0.6376, 0.4009], ["Sb", 0.623, 0.3841, 0.4023], ["Sb", 0.8727, 0.1313, 0.4009], ["Sb", 0.6281, 0.8657, 0.4036], ["Sb", 0.8876, 0.6071, 0.4047], ["Ga", 0.0028, 0.2543, 0.3575], ["Ga", 0.2507, 0.9997, 0.355], ["Ga", 0.995, 0.7476, 0.3598], ["Ga", 0.2507, 0.504, 0.3582], ["Ga", 0.5028, 0.2531, 0.3578], ["Ga", 0.7487, 0.9986, 0.3581], ["Ga", 0.5039, 0.7528, 0.3558], ["Ga", 0.7541, 0.5059, 0.3574], ["Sb", 0.125, 0.125, 0.3119], ["Sb", 0.375, 0.375, 0.3119], ["Sb", 0.125, 0.625, 0.3119], ["Sb", 0.375, 0.875, 0.3119], ["Sb", 0.625, 0.125, 0.3119], ["Sb", 0.875, 0.375, 0.3119], ["Sb", 0.625, 0.625, 0.3119], ["Sb", 0.875, 0.875, 0.3119], ["Ga", 0.0, 0.0, 0.2674], ["Ga", 0.25, 0.25, 0.2674], ["Ga", 0.0, 0.5, 0.2674], ["Ga", 0.25, 0.75, 0.2674], ["Ga", 0.5, 0.0, 0.2674], ["Ga", 0.75, 0.25, 0.2674], ["Ga", 0.5, 0.5, 0.2674], ["Ga", 0.75, 0.75, 0.2674], ["Sb", 0.125, 0.375, 0.2228], ["Sb", 0.375, 0.125, 0.2228], ["Sb", 0.125, 0.875, 0.2228], ["Sb", 0.375, 0.625, 0.2228], ["Sb", 0.625, 0.375, 0.2228], ["Sb", 0.875, 0.125, 0.2228], ["Sb", 0.625, 0.875, 0.2228], ["Sb", 0.875, 0.625, 0.2228], ["Ga", 0.0, 0.25, 0.1782], ["Ga", 0.25, 0.0, 0.1782], ["Ga", 0.0, 0.75, 0.1782], ["Ga", 0.25, 0.5, 0.1782], ["Ga", 0.5, 0.25, 0.1782], ["Ga", 0.75, 0.0, 0.1782], ["Ga", 0.5, 0.75, 0.1782], ["Ga", 0.75, 0.5, 0.1782], ["Sb", 0.125, 0.125, 0.1337], ["Sb", 0.375, 0.375, 0.1337], ["Sb", 0.125, 0.625, 0.1337], ["Sb", 0.375, 0.875, 0.1337], ["Sb", 0.625, 0.125, 0.1337], ["Sb", 0.875, 0.375, 0.1337], ["Sb", 0.625, 0.625, 0.1337], ["Sb", 0.875, 0.875, 0.1337], ["Ga", 0.9973, 0.0027, 0.085], ["Ga", 0.2565, 0.2425, 0.0895], ["Ga", 0.0031, 0.4967, 0.0891], ["Ga", 0.2587, 0.7447, 0.0881], ["Ga", 0.4968, 0.0043, 0.0891], ["Ga", 0.7604, 0.2416, 0.0895], ["Ga", 0.5021, 0.5025, 0.087], ["Ga", 0.7509, 0.7511, 0.0877], ["Sb", 0.1333, 0.3667, 0.0481], ["Sb", 0.3749, 0.1217, 0.04], ["Sb", 0.1384, 0.8705, 0.043], ["Sb", 0.3916, 0.6359, 0.0394], ["Sb", 0.6431, 0.3762, 0.047], ["Sb", 0.889, 0.1437, 0.039], ["Sb", 0.6319, 0.8943, 0.0455], ["Sb", 0.8855, 0.6283, 0.0447], ["Ga", 0.0364, 0.2682, 0.9866], ["Ga", 0.2827, 0.9586, 0.9941], ["Ga", 0.0448, 0.7184, 1.0], ["Ga", 0.2445, 0.507, 0.0058], ["Ga", 0.5264, 0.2428, 0.0046], ["Ga", 0.7297, 0.0495, 0.9998], ["Ga", 0.5077, 0.7932, 0.9952], ["Ga", 0.8027, 0.4652, 0.0033], ["Ga", 0.7636, 0.5582, 0.8402], ["O", 0.8581, 0.3097, 0.5449], ["O", 0.1658, 0.4411, 0.8787], ["O", 0.4162, 0.7784, 0.7075], ["Ga", 0.1305, 0.686, 0.656], ["O", 0.0394, 0.5623, 0.6551], ["Ga", 0.6613, 0.3904, 0.7951], ["O", 0.7781, 0.0579, 0.7628], ["Ga", 0.5915, 0.7923, 0.5844], ["Ga", 0.5409, 0.9282, 0.8672], ["O", 0.7001, 0.5568, 0.7035], ["Ga", 0.3916, 0.8796, 0.5307], ["O", 0.9734, 0.9531, 0.7319], ["O", 0.4741, 0.3039, 0.5309], ["Ga", 0.4788, 0.0675, 0.6944], ["Ga", 0.1389, 0.2296, 0.5093], ["O", 0.1254, 0.2459, 0.8021], ["Ga", 0.0616, 0.0634, 0.6137], ["O", 0.4191, 0.5352, 0.6615], ["Ga", 0.7865, 0.5228, 0.7438], ["Ga", 0.0139, 0.465, 0.8724], ["O", 0.6499, 0.6081, 0.8735], ["O", 0.9185, 0.5751, 0.7236], ["Ga", 0.3974, 0.1491, 0.886], ["O", 0.2635, 0.34, 0.6503], ["Ga", 0.0275, 0.4868, 0.959], ["O", 0.9089, 0.2888, 0.6261], ["Ga", 0.6169, 0.2203, 0.9304], ["O", 0.5342, 0.945, 0.6669], ["O", 0.6206, 0.6286, 0.4686], ["O", 0.4801, 0.8028, 0.8975], ["O", 0.2396, 0.0375, 0.7895], ["Ga", 0.2289, 0.8412, 0.6063], ["Ga", 0.1956, 0.1414, 0.8278], ["O", 0.5172, 0.4362, 0.7793], ["O", 0.7266, 0.3994, 0.8463], ["O", 0.3088, 0.4252, 0.8069], ["O", 0.3735, 0.9057, 0.6156], ["Ga", 0.6681, 0.9679, 0.6454], ["O", 0.1139, 0.1538, 0.4627], ["Ga", 0.9464, 0.7109, 0.9148], ["O", 0.4784, 0.5385, 0.5703], ["Ga", 0.3929, 0.3487, 0.7688], ["O", 0.3279, 0.1929, 0.5865], ["O", 0.1397, 0.0752, 0.8736], ["Zr", 0.0764, 0.2861, 0.7504], ["O", 0.7212, 0.3043, 0.6792], ["Ga", 0.942, 0.6996, 0.8203], ["Ga", 0.3484, 0.8737, 0.9173], ["Ga", 0.4813, 0.8344, 0.7532], ["O", 0.7736, 0.0086, 0.5282], ["O", 0.6317, 0.1757, 0.5582], ["O", 0.6775, 0.6719, 0.5691], ["O", 0.3706, 0.4133, 0.8934], ["Ga", 0.8111, 0.2914, 0.8717], ["Ga", 0.2885, 0.7055, 0.719], ["O", 0.9783, 0.9712, 0.4851], ["O", 0.3104, 0.434, 0.9645], ["O", 0.8647, 0.5501, 0.5643], ["Ga", 0.6665, 0.7614, 0.7946], ["Ga", 0.5178, 0.6952, 0.8631], ["Ga", 0.2359, 0.3628, 0.9202], ["O", 0.68, 0.2245, 0.4859], ["Ga", 0.7895, 0.0657, 0.9014], ["Ga", 0.4627, 0.5785, 0.7868], ["Ga", 0.928, 0.0566, 0.7702], ["O", 0.7104, 0.5423, 0.79], ["O", 0.1126, 0.5949, 0.5502], ["Ga", 0.9853, 0.4134, 0.6429], ["O", 0.6158, 0.1396, 0.9777], ["Zr", 0.0355, 0.9475, 0.8606], ["O", 0.0992, 0.4645, 0.7625], ["O", 0.6238, 0.1099, 0.7099], ["O", 0.9293, 0.3958, 0.9852], ["O", 0.0722, 0.3868, 0.5958], ["Ga", 0.8031, 0.2088, 0.6488], ["O", 0.7927, 0.7188, 0.8181], ["O", 0.392, 0.8651, 0.9721], ["Ga", 0.9, 0.9942, 0.6871], ["O", 0.7632, 0.2182, 0.9198], ["O", 0.7729, 0.1494, 0.8521], ["O", 0.2433, 0.9831, 0.9429], ["Ga", 0.9624, 0.2567, 0.5758], ["O", 0.9476, 0.3357, 0.8763], ["O", 0.4558, 0.5158, 0.4973], ["O", 0.6496, 0.5165, 0.6242], ["O", 0.5446, 0.6935, 0.7712], ["Ga", 0.5076, 0.5731, 0.6231], ["O", 0.1701, 0.192, 0.7208], ["Ga", 0.4442, 0.4432, 0.9394], ["O", 0.8496, 0.7139, 0.6322], ["O", 0.671, 0.9608, 0.8937], ["O", 0.9297, 0.2049, 0.7586], ["Ga", 0.6318, 0.1547, 0.8345], ["O", 0.3836, 0.0227, 0.5504], ["Ga", 0.8069, 0.0228, 0.5807], ["O", 0.2018, 0.5902, 0.6979], ["Ga", 0.4032, 0.4337, 0.5404], ["O", 0.343, 0.1678, 0.8371], ["O", 0.5438, 0.0371, 0.8246], ["O", 0.8607, 0.3671, 0.4675], ["Ga", 0.8323, 0.4368, 0.5207], ["Ga", 0.1834, 0.7324, 0.8586], ["O", 0.9831, 0.5607, 0.9154], ["Ga", 0.9047, 0.6319, 0.6733], ["O", 0.0884, 0.7651, 0.6099], ["O", 0.5068, 0.7783, 0.5396], ["O", 0.8575, 0.1378, 0.6922], ["O", 0.9813, 0.9585, 0.6447], ["O", 0.2641, 0.7576, 0.6522], ["Zr", 0.7581, 0.2169, 0.7368], ["O", 0.2016, 0.6044, 0.832], ["Ga", 0.9519, 0.8244, 0.6182], ["O", 0.1853, 0.9871, 0.6016], ["O", 0.3609, 0.1112, 0.6635], ["O", 0.0145, 0.7514, 0.6872], ["O", 0.0912, 0.3761, 0.5044], ["Zr", 0.6646, 0.6239, 0.9327], ["Ga", 0.1621, 0.7277, 0.5272], ["O", 0.6498, 0.2381, 0.7898], ["O", 0.416, 0.9978, 0.8912], ["O", 0.376, 0.8774, 0.4752], ["Ga", 0.241, 0.8859, 0.786], ["O", 0.429, 0.5948, 0.8402], ["O", 0.1955, 0.8174, 0.7399], ["Ga", 0.3137, 0.4539, 0.6812], ["Ga", 0.6557, 0.0926, 0.5145], ["O", 0.9907, 0.0007, 0.8117], ["Ga", 0.0397, 0.8129, 0.736], ["Ga", 0.774, 0.5957, 0.6039], ["O", 0.7974, 0.7399, 0.9165], ["Ga", 0.1325, 0.4497, 0.55], ["O", 0.1062, 0.362, 0.9487], ["O", 0.0052, 0.7792, 0.9551], ["O", 0.1654, 0.8558, 0.8299], ["O", 0.3287, 0.6182, 0.762], ["Ga", 0.2078, 0.2852, 0.6003], ["O", 0.4488, 0.9909, 0.7382], ["O", 0.0104, 0.7606, 0.8668], ["O", 0.0309, 0.3774, 0.6943], ["Ga", 0.1727, 0.1091, 0.9271], ["O", 0.7819, 0.9878, 0.9547], ["O", 0.2846, 0.2123, 0.9171], ["Ga", 0.9665, 0.6241, 0.5365], ["O", 0.5359, 0.0331, 0.493], ["O", 0.4212, 0.2063, 0.7618], ["O", 0.3881, 0.8728, 0.7936], ["O", 0.5178, 0.7277, 0.6263], ["O", 0.2506, 0.7679, 0.9023], ["O", 0.7627, 0.9267, 0.6861], ["O", 0.1082, 0.211, 0.5597], ["Ga", 0.3028, 0.4963, 0.8554], ["O", 0.2117, 0.6942, 0.4805], ["O", 0.6758, 0.4501, 0.5259], ["Zr", 0.5804, 0.6059, 0.5265], ["O", 0.6269, 0.7722, 0.9604], ["Ga", 0.2406, 0.2036, 0.6757], ["O", 0.7736, 0.3734, 0.7535], ["O", 0.5466, 0.1939, 0.8831], ["Ga", 0.0621, 0.516, 0.7133], ["Zr", 0.4069, 0.0674, 0.7892], ["O", 0.1376, 0.1789, 0.6355], ["O", 0.8868, 0.8892, 0.5763], ["O", 0.2701, 0.4009, 0.5614], ["Zr", 0.886, 0.8796, 0.5153], ["O", 0.3066, 0.3984, 0.7292], ["O", 0.7432, 0.0885, 0.6245], ["O", 0.0166, 0.7302, 0.7779], ["O", 0.0103, 0.7637, 0.5265], ["O", 0.6337, 0.8664, 0.7564], ["O", 0.5167, 0.5684, 0.9422], ["O", 0.9135, 0.9893, 0.8917], ["O", 0.2646, 0.8085, 0.5535], ["O", 0.9333, 0.536, 0.4953], ["O", 0.52, 0.3166, 0.9547], ["Ga", 0.4316, 0.8241, 0.656], ["Ga", 0.7237, 0.865, 0.9324], ["Ga", 0.7143, 0.4514, 0.6676], ["O", 0.0724, 0.1413, 0.9631], ["O", 0.8489, 0.4994, 0.6454], ["Ga", 0.2206, 0.5281, 0.7826], ["Ga", 0.3297, 0.05, 0.6057], ["O", 0.5851, 0.8082, 0.836], ["O", 0.94, 0.1045, 0.5849], ["O", 0.671, 0.9099, 0.5969], ["O", 0.7901, 0.7794, 0.4885], ["Ga", 0.6867, 0.9813, 0.7304], ["O", 0.2885, 0.2174, 0.4972], ["Ga", 0.3907, 0.173, 0.5366], ["O", 0.7525, 0.5159, 0.9569], ["O", 0.9202, 0.557, 0.8402], ["O", 0.1175, 0.5834, 0.9864], ["Ga", 0.6308, 0.3031, 0.5311]]}, "structure_after_r2scan": {"lattice_angstrom": [[12.272, 0.0, 0.0], [0.0, 12.272, 0.0], [0.0, 0.0, 34.426]], "sites_fractional": [["Ga", 0.0224, 0.0295, 0.4433], ["Ga", 0.2445, 0.2059, 0.4408], ["Ga", 0.995, 0.429, 0.4617], ["Ga", 0.2702, 0.7719, 0.4427], ["Ga", 0.4692, 0.969, 0.4498], ["Ga", 0.7641, 0.2688, 0.4436], ["Ga", 0.5056, 0.5154, 0.4448], ["Ga", 0.7277, 0.7028, 0.4462], ["Sb", 0.1325, 0.3681, 0.4054], ["Sb", 0.3817, 0.1048, 0.398], ["Sb", 0.1248, 0.8797, 0.4011], ["Sb", 0.3765, 0.6302, 0.3997], ["Sb", 0.6226, 0.3788, 0.4015], ["Sb", 0.8731, 0.1276, 0.4009], ["Sb", 0.6251, 0.8665, 0.4076], ["Sb", 0.8827, 0.6035, 0.4053], ["Ga", 0.0015, 0.2522, 0.3572], ["Ga", 0.2449, 0.9944, 0.354], ["Ga", 0.991, 0.7438, 0.3592], ["Ga", 0.2486, 0.5009, 0.3575], ["Ga", 0.5016, 0.2507, 0.3569], ["Ga", 0.7461, 0.9958, 0.3584], ["Ga", 0.5045, 0.7535, 0.3565], ["Ga", 0.7522, 0.5039, 0.3566], ["Sb", 0.125, 0.125, 0.3119], ["Sb", 0.375, 0.375, 0.3119], ["Sb", 0.125, 0.625, 0.3119], ["Sb", 0.375, 0.875, 0.3119], ["Sb", 0.625, 0.125, 0.3119], ["Sb", 0.875, 0.375, 0.3119], ["Sb", 0.625, 0.625, 0.3119], ["Sb", 0.875, 0.875, 0.3119], ["Ga", 0.0, 0.0, 0.2674], ["Ga", 0.25, 0.25, 0.2674], ["Ga", 0.0, 0.5, 0.2674], ["Ga", 0.25, 0.75, 0.2674], ["Ga", 0.5, 0.0, 0.2674], ["Ga", 0.75, 0.25, 0.2674], ["Ga", 0.5, 0.5, 0.2674], ["Ga", 0.75, 0.75, 0.2674], ["Sb", 0.125, 0.375, 0.2228], ["Sb", 0.375, 0.125, 0.2228], ["Sb", 0.125, 0.875, 0.2228], ["Sb", 0.375, 0.625, 0.2228], ["Sb", 0.625, 0.375, 0.2228], ["Sb", 0.875, 0.125, 0.2228], ["Sb", 0.625, 0.875, 0.2228], ["Sb", 0.875, 0.625, 0.2228], ["Ga", 0.0, 0.25, 0.1782], ["Ga", 0.25, 0.0, 0.1782], ["Ga", 0.0, 0.75, 0.1782], ["Ga", 0.25, 0.5, 0.1782], ["Ga", 0.5, 0.25, 0.1782], ["Ga", 0.75, 0.0, 0.1782], ["Ga", 0.5, 0.75, 0.1782], ["Ga", 0.75, 0.5, 0.1782], ["Sb", 0.125, 0.125, 0.1337], ["Sb", 0.375, 0.375, 0.1337], ["Sb", 0.125, 0.625, 0.1337], ["Sb", 0.375, 0.875, 0.1337], ["Sb", 0.625, 0.125, 0.1337], ["Sb", 0.875, 0.375, 0.1337], ["Sb", 0.625, 0.625, 0.1337], ["Sb", 0.875, 0.875, 0.1337], ["Ga", 0.9961, 0.002, 0.0851], ["Ga", 0.2539, 0.2442, 0.0896], ["Ga", 0.0004, 0.4985, 0.0895], ["Ga", 0.2562, 0.7463, 0.0882], ["Ga", 0.4945, 0.0059, 0.0891], ["Ga", 0.7581, 0.2429, 0.0895], ["Ga", 0.5, 0.5033, 0.0876], ["Ga", 0.7488, 0.753, 0.0879], ["Sb", 0.1254, 0.3645, 0.0483], ["Sb", 0.3674, 0.119, 0.0396], ["Sb", 0.1312, 0.8669, 0.0426], ["Sb", 0.3846, 0.6319, 0.0393], ["Sb", 0.636, 0.3743, 0.0471], ["Sb", 0.8819, 0.1387, 0.0384], ["Sb", 0.6249, 0.8911, 0.0452], ["Sb", 0.8787, 0.6264, 0.0446], ["Ga", 0.0212, 0.2626, 0.9883], ["Ga", 0.2743, 0.9566, 0.9948], ["Ga", 0.0361, 0.7154, 0.9997], ["Ga", 0.2357, 0.5041, 0.0061], ["Ga", 0.5178, 0.2407, 0.0057], ["Ga", 0.7189, 0.0449, 0.0001], ["Ga", 0.4956, 0.7875, 0.9964], ["Ga", 0.7913, 0.464, 0.0038], ["Ga", 0.7456, 0.5481, 0.8398], ["O", 0.8306, 0.3093, 0.5471], ["O", 0.1486, 0.4297, 0.879], ["O", 0.3896, 0.7711, 0.7074], ["Ga", 0.108, 0.6823, 0.6575], ["O", 0.0203, 0.5557, 0.6546], ["Ga", 0.6409, 0.3806, 0.7949], ["O", 0.7594, 0.0474, 0.7632], ["Ga", 0.5709, 0.7783, 0.5828], ["Ga", 0.5234, 0.9172, 0.8678], ["O", 0.6752, 0.5414, 0.703], ["Ga", 0.3743, 0.8494, 0.5263], ["O", 0.9516, 0.9441, 0.7315], ["O", 0.4886, 0.2772, 0.5353], ["Ga", 0.4649, 0.0558, 0.6953], ["Ga", 0.1387, 0.2214, 0.5085], ["O", 0.1102, 0.2371, 0.8002], ["Ga", 0.0399, 0.0495, 0.6073], ["O", 0.4061, 0.5123, 0.6584], ["Ga", 0.7643, 0.5123, 0.7429], ["Ga", 0.9965, 0.4565, 0.8736], ["O", 0.6339, 0.599, 0.8733], ["O", 0.8952, 0.5674, 0.7228], ["Ga", 0.381, 0.1394, 0.8869], ["O", 0.248, 0.3142, 0.6465], ["Ga", 0.0173, 0.4824, 0.9603], ["O", 0.8944, 0.2768, 0.6271], ["Ga", 0.6019, 0.2141, 0.9309], ["O", 0.515, 0.9305, 0.6667], ["O", 0.6094, 0.6155, 0.4682], ["O", 0.462, 0.7925, 0.898], ["O", 0.2224, 0.031, 0.7903], ["Ga", 0.2044, 0.8239, 0.6033], ["Ga", 0.1776, 0.1351, 0.8282], ["O", 0.496, 0.4277, 0.7802], ["O", 0.7088, 0.39, 0.8458], ["O", 0.2864, 0.4185, 0.8061], ["O", 0.3416, 0.9003, 0.6163], ["Ga", 0.6496, 0.9524, 0.6441], ["O", 0.113, 0.143, 0.463], ["Ga", 0.9311, 0.7035, 0.9156], ["O", 0.4652, 0.518, 0.5686], ["Ga", 0.3722, 0.3403, 0.7693], ["O", 0.3245, 0.166, 0.5789], ["O", 0.121, 0.0692, 0.874], ["Zr", 0.0558, 0.2772, 0.749], ["O", 0.7035, 0.2919, 0.6784], ["Ga", 0.9229, 0.6908, 0.8208], ["Ga", 0.3324, 0.8655, 0.9185], ["Ga", 0.4623, 0.8256, 0.7527], ["O", 0.7516, 0.9854, 0.5213], ["O", 0.6629, 0.1485, 0.5571], ["O", 0.6585, 0.6585, 0.5695], ["O", 0.3542, 0.4034, 0.8932], ["Ga", 0.7934, 0.2817, 0.8708], ["Ga", 0.264, 0.7014, 0.7232], ["O", 0.9681, 0.9592, 0.4846], ["O", 0.2971, 0.4276, 0.9645], ["O", 0.852, 0.5445, 0.5643], ["Ga", 0.6461, 0.7507, 0.7946], ["Ga", 0.5004, 0.6837, 0.8642], ["Ga", 0.221, 0.3538, 0.9212], ["O", 0.6818, 0.218, 0.4851], ["Ga", 0.7705, 0.057, 0.9011], ["Ga", 0.4408, 0.5699, 0.7875], ["Ga", 0.9091, 0.0486, 0.7697], ["O", 0.691, 0.5325, 0.7897], ["O", 0.1084, 0.5816, 0.5502], ["Ga", 0.9683, 0.4068, 0.6422], ["O", 0.6062, 0.1373, 0.9788], ["Zr", 0.0175, 0.9416, 0.8603], ["O", 0.0803, 0.4547, 0.7624], ["O", 0.6094, 0.0979, 0.7104], ["O", 0.9184, 0.3944, 0.987], ["O", 0.0438, 0.3808, 0.5929], ["Ga", 0.7877, 0.1956, 0.649], ["O", 0.7742, 0.7095, 0.8173], ["O", 0.3809, 0.8614, 0.9728], ["Ga", 0.8832, 0.9838, 0.6854], ["O", 0.7473, 0.211, 0.919], ["O", 0.7546, 0.1398, 0.8515], ["O", 0.229, 0.9762, 0.9438], ["Ga", 0.9463, 0.2558, 0.5755], ["O", 0.9296, 0.3273, 0.8752], ["O", 0.4493, 0.4896, 0.4961], ["O", 0.6331, 0.5042, 0.6232], ["O", 0.5228, 0.6837, 0.7711], ["Ga", 0.4917, 0.5606, 0.6203], ["O", 0.1389, 0.1787, 0.7175], ["Ga", 0.4296, 0.4362, 0.9388], ["O", 0.8283, 0.706, 0.631], ["O", 0.6535, 0.9506, 0.8938], ["O", 0.9092, 0.1978, 0.759], ["Ga", 0.6128, 0.1451, 0.8349], ["O", 0.3664, 0.9936, 0.5423], ["Ga", 0.7758, 0.0337, 0.5744], ["O", 0.1612, 0.6073, 0.7038], ["Ga", 0.4034, 0.4023, 0.5396], ["O", 0.3251, 0.1579, 0.8384], ["O", 0.5257, 0.0268, 0.8254], ["O", 0.8586, 0.3617, 0.4686], ["Ga", 0.8254, 0.4367, 0.5193], ["Ga", 0.1627, 0.7259, 0.8603], ["O", 0.9694, 0.5533, 0.9162], ["Ga", 0.8862, 0.6259, 0.6723], ["O", 0.0627, 0.7557, 0.6104], ["O", 0.4918, 0.7573, 0.5369], ["O", 0.841, 0.1265, 0.6928], ["O", 0.9646, 0.9528, 0.6425], ["O", 0.2453, 0.742, 0.6479], ["Zr", 0.7383, 0.2056, 0.7365], ["O", 0.18, 0.5965, 0.8339], ["Ga", 0.9271, 0.8199, 0.616], ["O", 0.154, 0.9656, 0.5888], ["O", 0.3536, 0.1153, 0.6697], ["O", 0.9869, 0.7492, 0.6869], ["O", 0.0872, 0.3659, 0.5042], ["Zr", 0.6501, 0.617, 0.9328], ["Ga", 0.1522, 0.7103, 0.5238], ["O", 0.6298, 0.2281, 0.7902], ["O", 0.4, 0.9885, 0.8919], ["O", 0.3689, 0.866, 0.4718], ["Ga", 0.2206, 0.8806, 0.7871], ["O", 0.4094, 0.5848, 0.841], ["O", 0.1726, 0.8174, 0.741], ["Ga", 0.3223, 0.4101, 0.6764], ["Ga", 0.6486, 0.084, 0.5077], ["O", 0.9766, 0.9956, 0.811], ["Ga", 0.018, 0.8048, 0.7361], ["Ga", 0.7572, 0.5852, 0.6033], ["O", 0.7828, 0.7328, 0.917], ["Ga", 0.1264, 0.4355, 0.5508], ["O", 0.0917, 0.3554, 0.9496], ["O", 0.9944, 0.7738, 0.9545], ["O", 0.1482, 0.8492, 0.8314], ["O", 0.3059, 0.6085, 0.7636], ["Ga", 0.2097, 0.256, 0.596], ["O", 0.4377, 0.981, 0.7399], ["O", 0.9928, 0.7524, 0.867], ["O", 0.0129, 0.3728, 0.694], ["Ga", 0.1569, 0.1009, 0.9278], ["O", 0.7658, 0.983, 0.9542], ["O", 0.2694, 0.2034, 0.918], ["Ga", 0.9607, 0.6153, 0.5396], ["O", 0.507, 0.0631, 0.4918], ["O", 0.4031, 0.1983, 0.7642], ["O", 0.3674, 0.8616, 0.7933], ["O", 0.491, 0.7154, 0.6242], ["O", 0.2328, 0.7615, 0.9034], ["O", 0.7457, 0.9147, 0.6854], ["O", 0.0979, 0.2032, 0.5586], ["Ga", 0.2842, 0.4851, 0.8557], ["O", 0.2076, 0.6832, 0.4777], ["O", 0.6699, 0.4417, 0.5255], ["Zr", 0.5686, 0.587, 0.5254], ["O", 0.6128, 0.7649, 0.9608], ["Ga", 0.2215, 0.1796, 0.6748], ["O", 0.7508, 0.3627, 0.7529], ["O", 0.53, 0.185, 0.8838], ["Ga", 0.0412, 0.5117, 0.714], ["Zr", 0.3898, 0.0582, 0.7901], ["O", 0.1344, 0.1495, 0.6307], ["O", 0.8632, 0.8899, 0.5751], ["O", 0.2639, 0.3787, 0.5613], ["Zr", 0.8759, 0.8668, 0.5152], ["O", 0.2961, 0.3809, 0.7257], ["O", 0.7311, 0.0721, 0.6257], ["O", 0.9978, 0.721, 0.7782], ["O", 0.0038, 0.7538, 0.5277], ["O", 0.6169, 0.8538, 0.7557], ["O", 0.5006, 0.5626, 0.94], ["O", 0.8932, 0.9797, 0.8905], ["O", 0.2536, 0.7848, 0.5525], ["O", 0.9334, 0.5291, 0.4971], ["O", 0.5081, 0.3126, 0.9551], ["Ga", 0.405, 0.8133, 0.6547], ["Ga", 0.7085, 0.8579, 0.933], ["Ga", 0.6965, 0.4389, 0.6667], ["O", 0.0577, 0.1362, 0.9635], ["O", 0.8306, 0.4904, 0.6451], ["Ga", 0.1941, 0.5242, 0.7849], ["Ga", 0.2988, 0.0233, 0.5903], ["O", 0.5656, 0.797, 0.8361], ["O", 0.9191, 0.1028, 0.5798], ["O", 0.6412, 0.901, 0.5948], ["O", 0.7854, 0.7561, 0.4911], ["Ga", 0.6719, 0.9686, 0.7301], ["O", 0.2896, 0.2124, 0.4954], ["Ga", 0.4005, 0.1454, 0.5271], ["O", 0.7369, 0.5092, 0.9571], ["O", 0.9021, 0.5487, 0.8411], ["O", 0.1087, 0.5798, 0.9864], ["Ga", 0.6549, 0.2878, 0.5343]]}, "definitions": "The barrier for holes is the channel's valence edge less the insulator's, and that for electrons is the insulator's conduction edge less the channel's. By our own rule, the glass's valence edge passes over one filled level for every 20 anions, which in oxides usually puts it 0.2 to 0.7 eV under the highest, and with nitrogen can put it further. Its conduction edge passes over up to as many empty levels that are spread over fewer than ten atoms.", "run_times": ["r²SCAN and HSE06 on the channel's crystal in our DFT code (8 atoms): 64 s on 16 vCPUs (AMD EPYC).", "melt, quench and vibrations of the glass with PET-MAD, 6 runs (120 atoms): 2,066 to 2,532 s each on 4 vCPUs (AMD EPYC).", "r²SCAN relaxation of the glass in our DFT code, 6 runs (120 atoms): 149 to 357 s each on 16 vCPUs (AMD EPYC, Intel Xeon).", "levels of the glass in our DFT code, once with HSE06 and twice with dielectric-dependent PBE0, 6 runs (120 atoms): 392 to 522 s each on 16 vCPUs (AMD EPYC).", "melt and quench of the insulator on the channel with PET-MAD, 10 runs (281 atoms): 713 to 1,673 s each on 16 vCPUs (AMD EPYC, Intel Xeon).", "r²SCAN relaxation of the stack in our DFT code, 10 runs (281 atoms): 298 to 769 s each on 16 vCPUs (AMD EPYC, Intel Xeon)."]}